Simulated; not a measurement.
{"formula": "Ti2CrNiRh2Al2", "space_group": "P-4m2", "property": "orbital make-up of the electronic states", "method": {"name": "r²SCAN, with Löwdin's projections of the states", "program": "our DFT code", "known_error": "In our tests on 61 crystals, our DFT code and VASP agreed within 0.05 eV on a centre and 1 point on a share nine times in ten, but another choice of orbitals often changes a share by 10 to 60% of itself, and typically moves a centre by 0.1 eV, or by 0.3 for an early metal's d and 0.7 for a metal's p."}, "notes": ["Our DFT code projects the states on free atoms' orbitals, made orthogonal by Löwdin's method, and our own script averages over energy, so counts and shares are approximate.", "A shell's centre is the mean energy of the middle 80% of its filled states, over all its element's atoms, and its marks are the means around their 10% and 90% points. Its count includes its share of the bonds, so a formally empty shell has one too.", "Energies are from the Fermi level, and states are counted down to −12 eV, or −17 for Ti 3d, Cr 3d and Al 3p. A shell may have gaps between its marks, so its centre is a mean and needn't be a level. Weight in a distant band can pull a mark far out, and the centre too.", "Densities of states are of both spins, and are converged to about 5%, except beside narrow peaks and in dips. Those at the Fermi level are averaged over about 0.1 eV, so beside a steep edge they take in its tail.", "The rest of the states lies in shells that aren't named, such as most elements' outer s, or in no orbital, as between the atoms. Most metals' empty p shells aren't projected on, so their neighbours' counts and shares take in part of that weight.", "The remaining notes are on the crystal's structure and ground state.", "r²SCAN puts the magnetic metals Cr, Fe and Co too low in energy beside many of their compounds, so one that has been made can seem unstable, most of all where that element is among its competing phases.", "r²SCAN can give a metal moments that are too large, or that the real one lacks, and can choose the wrong order."], "structure": {"cell": {"a": 4.252, "c": 6.041}, "sites": [["Ti", "2g", 0, 0.5, 0.251], ["Cr", "1a", 0, 0, 0], ["Ni", "1c", 0.5, 0.5, 0.5], ["Rh", "1b", 0.5, 0.5, 0], ["Rh", "1d", 0, 0, 0.5], ["Al", "2g", 0, 0.5, 0.7425]], "relaxed_in": "r²SCAN", "starting_structure": "a calculated one from the Open Quantum Materials Database"}, "values": {"filled_shells": {"Ti 3d": {"electrons_per_atom": 2.8, "centre_eV": -2.58, "lower_mark_eV": -5.2, "upper_mark_eV": -0.6}, "Cr 3d": {"electrons_per_atom": 5.2, "centre_eV": -2.26, "lower_mark_eV": -4.4, "upper_mark_eV": -0.9}, "Ni 3d": {"electrons_per_atom": 8.9, "centre_eV": -2.42, "lower_mark_eV": -3.9, "upper_mark_eV": -1.2}, "Rh 4d": {"electrons_per_atom": 8.3, "centre_eV": -3.64, "lower_mark_eV": -5.1, "upper_mark_eV": -2.0}, "Al 3p": {"electrons_per_atom": 2.5, "centre_eV": -3.61, "lower_mark_eV": -5.9, "upper_mark_eV": -1.1}}, "states_at_the_fermi_level_per_eV_per_atom": 0.5, "mean_states_per_eV_per_atom_in_ranges_from_the_fermi_level": {"−1.5 to 0 eV": 0.5, "−0.3 to 0 eV": 0.44, "0 to 0.3 eV": 0.57, "0 to 1.5 eV": 0.86}, "shares_at_the_fermi_level_percent": {"Ti 3d": 26, "Cr 3d": 24, "Ni 3d": 21, "Rh 4d": 15, "Al 3p": 7, "the rest": 8}, "states_at_the_fermi_level_per_eV_per_atom_of_its_element": {"Ti 3d": 0.51, "Cr 3d": 0.98, "Ni 3d": 0.83, "Rh 4d": 0.3, "Al 3p": 0.14}}, "ground_state": {"method": "r²SCAN", "program": "our DFT code", "energy_above_hull_meV_per_atom": 26, "magnetic_order": "ferrimagnetic"}, "notes_on_the_results": {"notes": ["Within 1.5 eV of the Fermi level the density of states, per eV and atom and averaged over about 0.1 eV, is highest (1.20) at +1.45 eV. Within 1.5 eV of the Fermi level it is lowest (0.36) at −0.50 eV."]}, "run_times": {"this_property": ["Our DFT code, r²SCAN single point with density of states (8 atoms, 384 k-points, 2,816-point k-mesh for the density of states, spin-polarised): 56 s on 16 vCPUs (AMD EPYC)."]}}